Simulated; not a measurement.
{"formula": "LiMn2(PO4)3", "space_group": "P-1", "property": "electric field gradients and quadrupole couplings", "method": {"name": "r²SCAN+U (U = 1.7 eV on Mn)", "program": "dft", "known_error": "In our tests on 74 crystals, none a known magnet or with a U, 83 quadrupole couplings lay typically 10% from the measured ones, but small ones can be far off, and in four salts with nearly degenerate d orbitals Fe's Mössbauer splittings were mostly 1.6 to 3 times too large."}, "notes": ["The gradients are for atoms at rest. Vzz is the tensor's principal value of largest size. A coupling is the size of eQVzz/h, for the isotope's tabulated quadrupole moment Q (Stone, IAEA, INDC(NDS)-0833, 2021). A site's number counts its element's sites in the structure's order.", "The gradients are those of the magnetic state, whose order, uneven filling of the orbitals or slight distortion can give a site a gradient or an asymmetry that the structure's symmetry forbids. Where it makes a site's atoms differ, the largest is given. An NQR line leaves out the hyperfine field of that order, which would split it.", "The remaining notes are on the crystal's structure and ground state.", "In our tests on oxides, the gap in r²SCAN with a U missed measured ones by 0.5 eV on average, and was about as often too wide as too narrow.", "r²SCAN+U can choose the wrong magnetic order, or give one to a crystal that really has none."], "caution": "Some of these results are doubtful; see the notes after them.", "structure": {"cell": {"a": 8.031, "b": 8.12, "c": 8.59, "alpha": 62.08, "beta": 62.26, "gamma": 60.29}, "sites": [["Li", "2i", 0.2396, 0.4344, 0.1237], ["Mn", "2i", 0.1411, 0.6462, 0.574], ["Mn", "2i", 0.3501, 0.8541, 0.9467], ["P", "2i", 0.037, 0.2486, 0.7489], ["P", "2i", 0.2517, 0.0291, 0.2491], ["P", "2i", 0.4681, 0.5346, 0.7481], ["O", "2i", 0.0138, 0.2991, 0.5637], ["O", "2i", 0.1061, 0.4001, 0.7386], ["O", "2i", 0.1132, 0.2415, 0.261], ["O", "2i", 0.172, 0.7118, 0.098], ["O", "2i", 0.181, 0.0343, 0.7966], ["O", "2i", 0.1956, 0.8795, 0.4365], ["O", "2i", 0.2124, 0.012, 0.0989], ["O", "2i", 0.2563, 0.6234, 0.7343], ["O", "2i", 0.373, 0.4998, 0.4311], ["O", "2i", 0.4689, 0.0066, 0.2012], ["O", "2i", 0.469, 0.3373, 0.9128], ["O", "2i", 0.5028, 0.6745, 0.7951]], "relaxed_in": "r²SCAN+U (U = 1.7 eV on Mn)", "starting_structure": "a calculated one from the Materials Project"}, "values": {"sites": {"Li": {"Vzz_1e21_V_per_m2": -0.152, "asymmetry": 0.54, "isotope": "7Li", "quadrupole_coupling_size_MHz": 0.147, "highest_NQR_line_MHz": 0.077}, "Mn1": {"Vzz_1e21_V_per_m2": 1.13, "asymmetry": 0.44, "Vzz_axis": "towards a neighbouring O", "isotope": "55Mn", "quadrupole_coupling_size_MHz": 8.99, "highest_NQR_line_MHz": 2.6}, "Mn2": {"Vzz_1e21_V_per_m2": -0.56, "asymmetry": 0.93, "Vzz_axis": "at 89° to its shortest bond (to O)", "isotope": "55Mn", "quadrupole_coupling_size_MHz": 4.45, "highest_NQR_line_MHz": 1.19}, "P1": {"Vzz_1e21_V_per_m2": -1.71, "asymmetry": 0.85}, "P2": {"Vzz_1e21_V_per_m2": -1.02, "asymmetry": 0.66}, "P3": {"Vzz_1e21_V_per_m2": 1.26, "asymmetry": 0.53}, "O1": {"Vzz_1e21_V_per_m2": 12.1, "asymmetry": 0.28, "isotope": "17O", "quadrupole_coupling_size_MHz": 7.52, "highest_NQR_line_MHz": 2.22}, "O2": {"Vzz_1e21_V_per_m2": 11.1, "asymmetry": 0.35, "isotope": "17O", "quadrupole_coupling_size_MHz": 6.85, "highest_NQR_line_MHz": 2.01}, "O3": {"Vzz_1e21_V_per_m2": 10.8, "asymmetry": 0.67, "isotope": "17O", "quadrupole_coupling_size_MHz": 6.69, "highest_NQR_line_MHz": 1.87}, "O4": {"Vzz_1e21_V_per_m2": 10.8, "asymmetry": 0.58, "isotope": "17O", "quadrupole_coupling_size_MHz": 6.66, "highest_NQR_line_MHz": 1.89}, "O5": {"Vzz_1e21_V_per_m2": 11.5, "asymmetry": 0.34, "isotope": "17O", "quadrupole_coupling_size_MHz": 7.09, "highest_NQR_line_MHz": 2.08}, "O6": {"Vzz_1e21_V_per_m2": 12.1, "asymmetry": 0.24, "isotope": "17O", "quadrupole_coupling_size_MHz": 7.46, "highest_NQR_line_MHz": 2.21}, "O7": {"Vzz_1e21_V_per_m2": 11.3, "asymmetry": 0.51, "isotope": "17O", "quadrupole_coupling_size_MHz": 7.0, "highest_NQR_line_MHz": 2.01}, "O8": {"Vzz_1e21_V_per_m2": 10.9, "asymmetry": 0.59, "isotope": "17O", "quadrupole_coupling_size_MHz": 6.78, "highest_NQR_line_MHz": 1.92}, "O9": {"Vzz_1e21_V_per_m2": 12.4, "asymmetry": 0.2, "isotope": "17O", "quadrupole_coupling_size_MHz": 7.69, "highest_NQR_line_MHz": 2.29}, "O10": {"Vzz_1e21_V_per_m2": 11.5, "asymmetry": 0.37, "isotope": "17O", "quadrupole_coupling_size_MHz": 7.14, "highest_NQR_line_MHz": 2.09}, "O11": {"Vzz_1e21_V_per_m2": 10.8, "asymmetry": 0.46, "isotope": "17O", "quadrupole_coupling_size_MHz": 6.66, "highest_NQR_line_MHz": 1.92}, "O12": {"Vzz_1e21_V_per_m2": 10.9, "asymmetry": 0.51, "isotope": "17O", "quadrupole_coupling_size_MHz": 6.76, "highest_NQR_line_MHz": 1.94}}}, "ground_state": {"method": "r²SCAN+U", "program": "dft", "energy_above_hull_meV_per_atom": 14, "magnetic_order": "antiferromagnetic"}, "notes_on_the_results": {"notes": ["By Löwdin's projections, Mn1's d orbitals hold 4.86 electrons, and dxy + dx²−y² − (dxz + dyz)/2 − dz² is +0.02, with z along the axis of Vzz; Mn2's d orbitals hold 4.87 electrons, and dxy + dx²−y² − (dxz + dyz)/2 − dz² is −0.01, with z along the axis of Vzz. These counts move charge from anions to cations, so they compare only between sites with like neighbours, and to about 0.03 electron. A positive imbalance makes Vzz more positive, but uneven p orbitals, which aren't counted, often outweigh it.", "Where the asymmetry is near 1, Vzz's sign and axis say little."]}, "run_times": {"this_property": ["r²SCAN+U single point with electric field gradients (36 atoms, 120 k-points, spin-polarised): 4.5 min on 16 vCPUs (Intel Xeon).", "r²SCAN+U single point (36 atoms, 120 k-points, spin-polarised): 1.9 min on 16 vCPUs (AMD EPYC).", "Together these used 1.7 vCPU-hours."]}}